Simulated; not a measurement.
{"formula": "La5Zn2Ga", "space_group": "I4/mcm", "property": "magnetic ground state among collinear orders", "method": {"name": "r²SCAN", "program": "dft", "known_error": "On metals with no moment on V to Ni or in an f shell in our tests, it told rightly whether a magnet has a net moment or is an antiferromagnet in 4 of 7, gave moments to 7 of 18 that have no magnetic order, and made weak magnets' moments several times too large. Its competing phases and elements may have used any of our builds. Put on one zero, their energies agreed within 0.13 meV per atom in nine of ten, but about one magnetic run in fifty ended in another state."}, "notes": ["The moments are spins alone, and a site's is that within a sphere whose radius is about 0.4 of its atom's shortest bond.", "A label such as La1 counts that element's sites, in the structure's order."], "caution": "Some of these results are doubtful; see the notes after them.", "values": {"magnetic_order": "ferromagnetic", "kind_of_order_is_decided_in_this_method": false, "net_moment_μB_per_formula_unit": 1.22, "magnetisation_T": 0.06, "site_moments_μB": {"La1": -0.08, "La2": 0.15, "Ga": -0.04}, "spin_polarisation_at_fermi_level_percent": -1, "list_of_orders": [{"order": "parallel spins", "energy_meV_per_magnetic_atom": 0}, {"order": "parallel spins on La2 with the smaller La2 opposed", "energy_meV_per_magnetic_atom": 11.1}, {"order": "no moments", "energy_meV_per_magnetic_atom": 17.7}]}, "structure": {"cell": {"a": 7.846, "c": 15.455}, "sites": [["La", "4c", 0, 0, 0], ["La", "16l", 0.1723, 0.6723, 0.153], ["Zn", "8h", 0.3852, 0.8852, 0], ["Ga", "4a", 0, 0, 0.25]], "relaxed_in": "r²SCAN", "starting_structure": "a calculated one from the Alexandria database"}, "ground_state": {"method": "r²SCAN", "program": "dft", "energy_above_hull_meV_per_atom": 31}, "notes_on_the_results": {"notes": ["By their coarse meshes of k-points, the list's energies can be several meV off.", "The polarisation is averaged over about 0.1 eV, and is negative since it favours the minority spin.", "The magnetic order is undecided, since a rougher run with opposed spins, which are slight within the atomic spheres, ended near or below parallel spins and wasn't followed up. The values are for the lowest of the other states. DFT often gives a metal weak moments that the real one lacks, so this one's may not be real.", "No state is clearly lower than this one, of those found from 29 collinear starts. The list's distances and energies, per La, are from rougher runs with fewer k-points, on the structure relaxed from parallel spins. With the two compared states relaxed and with the full k-points, the best other state lies 14.2 meV per La higher. One rougher run, whose opposed spins are slight within the atomic spheres, ended 1.0 meV per La above parallel spins, and isn't counted among the other states. So parallel spins may lead by less or not at all."]}}